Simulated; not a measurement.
{"formula": "KAgBeBr4", "space_group": "P2_1/m", "property": "orbital make-up of the electronic states", "method": {"name": "r²SCAN+rVV10, with Löwdin's projections of the states", "program": "our DFT code", "known_error": "In our tests on 61 crystals, our DFT code and VASP agreed within 0.05 eV on a centre and 1 point on a share nine times in ten, but another choice of orbitals often changes a share by 10 to 60% of itself, and typically moves a centre by 0.1 eV, or by 0.3 for an early metal's d and 0.7 for a metal's p."}, "notes": ["Our DFT code projects the states on free atoms' orbitals, made orthogonal by Löwdin's method, and our own script averages over energy, so counts and shares are approximate.", "A shell's centre is the mean energy of the middle 80% of its filled states, over all its element's atoms, and its marks are the means around their 10% and 90% points. Its count includes its share of the bonds, so a formally empty shell has one too.", "Energies are from the valence-band top, and states are counted down to −12 eV, or −17 for K 3p and Br 4p. A shell may have gaps between its marks, so its centre is a mean and needn't be a level. Weight in a distant band can pull a mark far out, and the centre too.", "The shares of the highest filled and the lowest empty state are means over any states that are degenerate with them. Those within 0.3 eV can differ, since a flatter band nearby can outweigh that state.", "These states are calculated without spin–orbit coupling, which would split Br 4p.", "The remaining notes are on the crystal's structure and ground state.", "r²SCAN+rVV10 puts Cu's and Ag's filled d levels too high, so such a compound's gap is typically 1 to 2 eV too narrow, and can close."], "caution": "Some of these results are doubtful; see the notes after them.", "values": {"filled_shells": {"K 3p": {"electrons_per_atom": 6.0, "centre_eV": -12.66, "lower_mark_eV": -12.7, "upper_mark_eV": -12.6}, "Ag 4d": {"electrons_per_atom": 9.9, "centre_eV": -1.73, "lower_mark_eV": -2.9, "upper_mark_eV": -0.4}, "Br 4p": {"electrons_per_atom": 5.4, "centre_eV": -2.03, "lower_mark_eV": -3.8, "upper_mark_eV": -0.4}}, "shares_within_0.3_eV_of_the_valence_band_top_percent": {"Br 4p": 64, "Ag 4d": 34, "the rest": 2}, "shares_within_0.3_eV_of_the_conduction_band_bottom_percent": {"Br 4p": 9, "the rest": 91}, "shares_of_the_highest_filled_state_percent": {"Br 4p": 68, "Ag 4d": 31, "the rest": 1}, "shares_of_the_lowest_empty_state_percent": {"Br 4p": 6, "the rest": 94}}, "structure": {"cell": {"a": 6.481, "b": 7.138, "c": 8.536, "beta": 107.21}, "sites": [["K", "2e", 0.2444, 0.25, 0.4327], ["Ag", "2e", 0.2807, 0.25, 0.9507], ["Be", "2e", 0.7078, 0.25, 0.8139], ["Br", "2e", 0.8824, 0.25, 0.6307], ["Br", "2e", 0.9289, 0.25, 0.0608], ["Br", "4f", 0.4893, 0.0069, 0.7751]], "relaxed_in": "r²SCAN+rVV10", "starting_structure": "a calculated one from the Alexandria database"}, "ground_state": {"method": "r²SCAN+rVV10", "program": "our DFT code", "energy_above_hull_meV_per_atom": 21, "magnetic_order": "none"}, "notes_on_the_results": {"notes": ["The highest energy at which K 3p holds most of the states is −12.56 eV, and the next band begins 7.80 eV above that.", "The rest of the states lies in shells that aren't named, such as most elements' outer s, or in no orbital, as between the atoms. At the conduction-band bottom it is so large that the named shells are a poor description. Most metals' empty p shells aren't projected on, so their neighbours' counts and shares take in part of that weight."]}, "run_times": {"this_property": ["Our DFT code, r²SCAN+rVV10 single point with density of states (14 atoms, 48 k-points, 504-point k-mesh for the density of states): 29 s on 16 vCPUs (Intel Xeon)."]}}